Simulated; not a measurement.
{"formula": "Rh2FeSn", "space_group": "I4/mmm", "property": "relaxed structure and ground state", "method": {"name": "PBEsol", "program": "VASP 6.6.1", "in_general": "The crystal is relaxed with density functional theory in VASP, a plane-wave PAW code, using PBEsol, a GGA functional, with spin. DFT starts from a learned potential's guess (PET-MAD or PET-OMat) where that lies near the starting structure, and from the starting structure too where the guess goes far. A few collinear magnetic orders are tried wherever a moment survives, and the relaxation keeps the starting symmetry unless such an order lowers it. All this is at 0 K, for perfectly ordered crystals, without zero-point energy, spin–orbit coupling, a Hubbard U or long-range dispersion forces. VASP gives the energies, forces and stresses, and our own optimiser moves the atoms and the cell, with the stress corrected for the finite cutoff."}, "values": {"volume_Å3_per_atom": 14.61, "density_g_per_cm3": 10.81, "formation_energy_eV_per_atom": -0.27, "band_gap_eV": 0.0, "magnetic_order": "ferromagnetic", "net_spin_moment_μB_per_formula_unit": 3.81, "largest_atomic_spin_moment_μB": 3.08}, "structure": {"cell": {"a": 4.081, "c": 7.017}, "sites": [["Rh", "4d", 0, 0.5, 0.25], ["Fe", "2a", 0, 0, 0], ["Sn", "2b", 0, 0, 0.5]], "relaxed_in": "PBEsol", "starting_structure": "a calculated one from the Materials Project", "before_relaxation": {"space_group": "I4/mmm", "cell": {"a": 4.131, "c": 7.022}, "sites": [["Rh", "4d", 0, 0.5, 0.25], ["Fe", "2a", 0, 0, 0], ["Sn", "2b", 0, 0, 0.5]]}}, "notes_on_the_results": {"notes": ["Relaxed Rh₂FeSn: space group I4/mmm, 4 atoms in the primitive cell, 14.61 Å³ per atom, 10.81 g/cm³", "Neighbours: Rh has 4 Fe at 2.69 Å, 4 Sn at 2.69 Å and 4 Rh at 2.89 Å [cuboctahedron]. Fe has 8 Rh at 2.69 Å and 4 Sn at 2.89 Å [cuboctahedron]. Sn has 8 Rh at 2.69 Å and 4 Fe at 2.89 Å [cuboctahedron].", "Formation energy: −0.270 eV per atom, from fcc Rh (space group Fm-3m), hcp Fe (space group P6_3/mmc, antiferromagnetic in PBEsol, unlike the real metal; PBEsol puts this form 36 meV per atom lower than bcc Fe) and white Sn (space group I4_1/amd; PBEsol puts this form 30 meV per atom lower than grey Sn).", "Magnetism: ferromagnetic, with a net moment of 3.81 μB per formula unit (μ₀M = 0.761 T). The moments within atomic spheres, whose radii are about 0.4 of each atom's shortest bond and so grow with it, are Rh 0.37, Fe 3.08 μB.", "This is the lowest state found from ten collinear starts. On the structure relaxed from parallel spins, rougher runs with fewer k-points give the states these energies in meV per Fe, by the share of Fe–Fe pairs that are opposed: parallel, 0; half at 4.08 Å, 1/4 at 4.54 Å and none at 7.00 Å, +53; none at 4.08 Å, half at 4.54 Å and all at 7.00 Å, +59; all at 4.08 Å, half at 4.54 Å and all at 7.00 Å, +62. With each relaxed and with the full k-points, the best other state of short period (all at 4.08 Å, half at 4.54 Å and none at 7.00 Å) lies 86 meV per Fe higher. An order that turns over less often, as with two layers up and two down, or unevenly, as with one spin in four, lies closer to parallel spins, at +53 meV per Fe in the rougher runs, but isn't counted as the best other state. At least one more order whose period is longer than the shortest in its direction lies closer too, and isn't counted either. The list leaves out further states, from +75 up.", "Band gap (PBEsol): none, so it is a metal. The density of states at the Fermi level, averaged over about 0.1 eV, is 0.73 per eV per atom. Its spin polarisation is 57%, in favour of the minority spin."]}, "run_times": {"this_calculation": ["VASP, PBEsol single point, 9 runs: from 23 s (4 atoms, 75 k-points, spin-polarised, light settings) to 3.5 min (8 atoms, 392 k-points, spin-polarised) on 16 vCPUs, summing to 13 min.", "VASP, PBEsol single point, 4 runs (16 atoms, spin-polarised, light settings): from 2.7 min (108 k-points) to 6.7 min (128 k-points) on 32 vCPUs, summing to 18 min.", "The learned potential PET-OMat, finite-difference Hessian to precondition DFT's relaxation, 3 runs: from 8 s (8 atoms) to 11 s (4 atoms) on 4 vCPUs (AMD EPYC), summing to 29 s.", "VASP, PBEsol relaxation, 3 runs (spin-polarised, 3 steps): from 98 s (4 atoms, 7×7×7 k-mesh) to 6.1 min (4 atoms, 2,025 k-points) on 16 vCPUs (AMD EPYC), summing to 13 min.", "VASP, PBEsol single point with band energies (4 atoms, 2,025 k-points, bands at 196 k-points, spin-polarised): 2.6 min on 16 vCPUs (AMD EPYC).", "Together these used 17 vCPU-hours."]}}